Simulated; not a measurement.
{"formula": "SrCu3Fe4O12", "space_group": "Im-3", "property": "magnetic ground state among collinear orders", "method": {"name": "r²SCAN", "program": "dft", "known_error": "On oxides and halides that come out as metals without a U in our tests, it told rightly whether a magnet has a net moment or is an antiferromagnet in 25 of 44, and gave moments to 32 of 38 that have no magnetic order. Its competing phases and elements may have used any of our builds. Put on one zero, their energies agreed within 0.13 meV per atom in nine of ten, but about one magnetic run in fifty ended in another state."}, "notes": ["The moments are spins alone, and a site's is that within a sphere whose radius is about 0.4 of its atom's shortest bond.", "The polarisation is averaged over about 0.1 eV.", "Moments that are too large can reverse the polarisation's sign, as they do in iron.", "r²SCAN binds monovalent Cu in oxides too weakly against divalent Cu and the metal, by about 0.1 eV for each Cu atom in our test against measurement. So it makes Cu₂O unstable against CuO and Cu, though the real one is stable.", "In our tests r²SCAN made most magnetic metals' net moments too large, a few by over half. A weak moment can be several times too large, and even a large one may not be real.", "Without a U, r²SCAN can turn an insulating oxide or halide with moments into a metal."], "caution": "Some of these results are doubtful; see the notes after them.", "values": {"magnetic_order": "ferrimagnetic", "kind_of_order_is_decided_in_this_method": true, "net_moment_μB_per_formula_unit": 13.04, "magnetisation_T": 0.79, "site_moments_μB": {"Cu": -0.5, "Fe": 3.16, "O": 0.07}, "spin_polarisation_at_fermi_level_percent": 77, "list_of_orders": [{"order": "parallel spins on Fe with Cu opposed", "energy_meV_per_magnetic_atom": 0}, {"order": "spins opposed in 1/3 of the Fe–Fe pairs at 3.64 Å and half at 5.15 Å", "energy_meV_per_magnetic_atom": 41}, {"order": "spins opposed in 1/3 of the Fe–Fe pairs at 3.64 Å and 2/3 at 5.15 Å", "energy_meV_per_magnetic_atom": 91}, {"order": "spins opposed in 2/3 of the Fe–Fe pairs at 3.64 Å and 2/3 at 5.15 Å", "energy_meV_per_magnetic_atom": 119}, {"order": "spins opposed in all of the Fe–Fe pairs at 3.64 Å and none at 5.15 Å (0.4 μB on Cu)", "energy_meV_per_magnetic_atom": 139}]}, "structure": {"cell": {"a": 7.28}, "sites": [["Sr", "2a", 0, 0, 0], ["Cu", "6b", 0, 0.5, 0.5], ["Fe", "8c", 0.25, 0.25, 0.25], ["O", "24g", 0, 0.1817, 0.3078]], "relaxed_in": "r²SCAN", "starting_structure": "a calculated one from the Materials Project"}, "ground_state": {"method": "r²SCAN", "program": "dft", "energy_above_hull_meV_per_atom": 11}, "notes_on_the_results": {"notes": ["By their coarse meshes of k-points, the list's energies can be several meV off.", "In r²SCAN+U the crystal comes out antiferromagnetic instead.", "Spins are opposed in all of the Cu–Fe pairs at 3.15 Å and in none of the Cu–Cu pairs at 3.64 Å. The pairs that O bridges at over 140° are Fe–O–Fe at 3.64 Å (141°), all parallel.", "This is the lowest state found from 11 collinear starts. The list's distances and energies, per Cu or Fe atom, are from rougher runs with fewer k-points, on the structure relaxed from parallel spins. With the two compared states relaxed and with the full k-points, the best other state whose large spins aren't parallel lies 29 meV per Cu or Fe atom higher. The list leaves out further states, from +83 up."]}}